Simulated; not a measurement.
{"material": "amorphous Hf₇₁Zr₁₉Si₁₀ oxynitride with 32% N", "family": "amorphous high-κ oxides", "design": {"base": "Hf", "second": "Si", "second_percent": 10, "third": "Zr", "third_percent": 19, "fourth": null, "fourth_percent": 0, "nitrogen": 32}, "nominal_atomic_percent": {"Hf": 26.06, "N": 20.25, "O": 43.04, "Si": 3.67, "Zr": 6.97}, "method": "The learned potential PET-MAD-S 1.6 cooled 6 melts of about 98 atoms (starting temperature 4100 to 4500 K) at 90 to 290 K/ps, with its pressure corrected to DFT's, to 45% of their starting temperature, and then to 300 K in a few ps. r²SCAN+rVV10 then relaxed each glass's atoms and volume at 0 K. Springs kept the hot anions from pairing. So fast a quench leaves more disorder than a real glass has, and the composition may really crystallise or unmix. VASP then calculated the cells in r²SCAN+rVV10 at one k-point, without spin. A cell counts as relaxed if no force is over 0.15 eV/Å. A learned potential proposes how the ions follow a strain or a field, and directions in which it slides are pinned. That can leave one cell's modulus a fifth too high. The moduli are Voigt's averages, an upper bound. Neighbours are counted within 1.32 times the cation's usual distance to its three nearest anions, and their means are over the cations. The mean bond length averages each kind of bond's median. The formation energy is from the elements' crystals and molecules, whose runs had their own cutoff and k-meshes, with no correction. The electrons' responses are plain r²SCAN's. The spectrum is of independent electrons on a finer mesh, with the empty bands raised by HSE06's shift. Tauc's line is fitted where α is 30,000 to 200,000 per cm, and no gap is given where it ends well below the cells' lowest transitions. The index is at 633 nm, from ε∞ in a finite field, with that spectrum's dispersion.", "check_against_measurements": {"summary": "Against measurements on dense films and bulk glasses of oxides and oxynitrides, this method's mean error, and its root-mean-square error in a change, were: density 1% low and 5% (45 cases); Young's modulus 18% low and 21% (29 cases); index 1% high and 3% (34 cases); dielectric constant κ 3% low and 37% (76 cases); Tauc gap 13% low and 23% (31 cases, and 1 with no value). Over amorphous materials of all sorts, they were 1% high and 2% for 50 bond lengths, and 1% high and 13% for 53 coordination numbers. No formation energy or thermal conductivity was compared.", "properties": {"density": {"bar": "met", "least_change_taken_as_resolved": "12%"}, "Young's modulus": {"bar": "missed, with an error in a change of 21% (23% among films), against a bar of 11% and 64% for predicting no change", "least_change_taken_as_resolved": "26%"}, "refractive index": {"bar": "missed, with an error in a change of 4.1% among films, against a bar of 3.5% and 19% for predicting no change", "least_change_taken_as_resolved": "7%"}, "dielectric constant κ": {"bar": "missed, with an error in a change of 37% (45% among films), against a bar of 15% and 90% for predicting no change", "least_change_taken_as_resolved": "57%"}, "Tauc gap": {"bar": "missed, with an error in a change of 23%, against a bar of 9% and 39% for predicting no change", "least_change_taken_as_resolved": "26%"}, "mean bond length": {"bar": "missed, with an error in a change of 2.7% among films, against a bar of 2% and 22% for predicting no change", "least_change_taken_as_resolved": "4%"}, "mean coordination number": {"bar": "missed, with an error in a change of 13% (15% among films), against a bar of 10% and 69% for predicting no change", "least_change_taken_as_resolved": "17%"}}}, "density_g_per_cm3": {"mean": 8.343, "standard_error": 0.069, "cells": 6}, "youngs_modulus_gpa": {"mean": 152.762, "standard_error": 7.528, "cells": 6}, "refractive_index": {"mean": 2.316, "standard_error": 0.009, "cells": 4}, "static_dielectric_constant": {"mean": 22.741, "standard_error": 1.423, "cells": 4}, "tauc_gap_ev": {"mean": 3.759, "standard_error": 0.091, "cells": 4}, "mean_coordination": {"mean": 5.853, "standard_error": 0.028, "cells": 6}, "mean_bond_length_angstrom": {"mean": 2.1, "standard_error": 0.003, "cells": 6}, "formation_energy_ev_per_atom": {"mean": -2.942, "standard_error": 0.013, "cells": 6}, "reuss_lower_bound_on_youngs_modulus_gpa": 136.619, "neighbours": {"Hf": {"N": {"number": 2.169, "median_distance_angstrom": 2.15}, "O": {"number": 3.922, "median_distance_angstrom": 2.117}}, "N": {"Hf": {"number": 2.783, "median_distance_angstrom": 2.15}, "Si": {"number": 0.3, "median_distance_angstrom": 1.702}, "Zr": {"number": 0.692, "median_distance_angstrom": 2.139}}, "O": {"Hf": {"number": 2.378, "median_distance_angstrom": 2.117}, "Si": {"number": 0.205, "median_distance_angstrom": 1.66}, "Zr": {"number": 0.634, "median_distance_angstrom": 2.148}}, "Si": {"N": {"number": 1.636, "median_distance_angstrom": 1.702}, "O": {"number": 2.364, "median_distance_angstrom": 1.66}}, "Zr": {"N": {"number": 2.024, "median_distance_angstrom": 2.139}, "O": {"number": 3.927, "median_distance_angstrom": 2.148}}}, "spectrum": {"note": "Near and below the gap it includes the defect states that so fast a quench leaves.", "photon_energy_ev": [2.8, 3.3, 3.8, 4.3, 4.8, 5.3, 5.8, 6.3, 6.8], "epsilon_2": [0.0, 0.0, 0.036, 0.569, 1.819, 3.113, 4.087, 4.725, 5.352]}, "notes_on_the_results": {"remarks": ["1 of the 6 melts showed Bragg peaks at first, and ended amorphous only when cooled again, faster.", "HSE06's highest filled and lowest empty levels at Γ, which may be a defect's, lie 3.54, 4.10, 3.88, 3.81 eV apart in the cells. It puts the six levels on each side of the gap 0.87 eV further apart, on average, than r²SCAN does.", "Tauc's line is fitted to the cells' mean r²SCAN spectrum of independent electrons, raised by that much, where α is 30,000 to 200,000 cm⁻¹. α first reaches 10,000 cm⁻¹ at 3.95 eV and 100,000 cm⁻¹ at 4.60 eV.", "The cells' own indices are 2.341, 2.308, 2.304, 2.310, and those cells' mean density is 8.432 g/cm³."]}, "run_times": ["melt and quench on the learned potential PET-MAD-S 1.6 (with VASP's single points, to correct its pressure), 6 runs (98 to 101 atoms): 6,538 to 8,985 s each on 4 vCPUs (AMD EPYC).", "r²SCAN+rVV10 relaxation in VASP, 6 runs (98 to 101 atoms): 463 to 1,899 s each on 16 vCPUs (AMD EPYC, Intel Xeon).", "r²SCAN response to a field in VASP, 4 runs (98 to 101 atoms): 1,101 to 2,861 s each on 16 vCPUs (AMD EPYC, Intel Xeon).", "r²SCAN+rVV10 force constants in VASP, 4 runs (98 to 101 atoms): 629 to 1,073 s each on 16 vCPUs (AMD EPYC, Intel Xeon).", "r²SCAN+rVV10 elastic constants in VASP, 6 runs (98 to 101 atoms): 884 to 1,282 s each on 16 vCPUs (AMD EPYC, Intel Xeon).", "HSE06 levels in VASP, 4 runs (98 to 101 atoms): 287 to 358 s each on 16 vCPUs (AMD EPYC, Intel Xeon).", "r²SCAN optical spectrum in VASP, 4 runs (98 to 101 atoms): 326 to 849 s each on 16 vCPUs (AMD EPYC)."]}